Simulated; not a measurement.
{"material": "amorphous HfZnO₃ on GaN", "family": "amorphous insulators on GaN and silicon carbide", "design": {"channel": "GaN", "host": "Zn", "guest": "Hf", "share": 0.5, "nitrogen": 0}, "what": "one periodic stack of amorphous HfZnO₃ and GaN(0001), with two interfaces", "formula": "Ga120Hf24Zn24H18N120O81", "method": "Quenched from the melt with the learned potential PET-MAD, and partly relaxed in r²SCAN with the channel's inner planes held. The barriers use this stack's line-up, HSE06 edges for the channel, and dielectric-dependent PBE0 edges for the vibrating glass. The channel is two mirrored halves, whose backs are capped with hydrogen and face each other across a gap.", "check_against_measurements": {"summary": "Barriers for holes were compared with 18 photoemission values from three groups, mostly of simple oxides on GaN. A change of insulator within one group's values was 0.63 eV off, against 1.03 eV for predicting no change, but among the metal oxides alone it was hardly better than predicting no change. Barriers for electrons failed the same check (1.6 eV off, no better than no change), and oxynitrides, the interface's own dipole and the other properties are unchecked.", "properties": {"barrier for holes": {"bar": "missed, with an error in a change of 0.63 eV, where 0.5 was allowed and predicting no change gives 1.03", "least_change_taken_as_resolved": "0.65 eV"}}, "failed": {"barrier for electrons": "an error in a change of 1.63 eV, against a bar of 0.50 and 1.60 for predicting no change"}}, "known_limit": "Against 12 measured cases on GaN and SiC, ten of this method's conduction edges were within about 0.8 eV, as often high as low. MgO's was about 3 eV too low, and that of an oxide of Al and Ti 1.5 eV too high. So a change in the barrier for electrons between insulators was no better than predicting none.", "caveats": ["By our own rule, a cell is partly crystallised if its cations' strongest Bragg peak is over half a perfect crystal's. Glassy ones have 0.15 to 0.4 of it, and some lie between.", "The hybrid's gaps of these glasses can miss those of real films by about 2 eV either way. Silica's is 9.9 eV against a measured 8.9 (Afanas'ev and Stesmans, 2000), and MgO's barriers on GaN are 2.3 eV for holes and 0.1 for electrons, against a measured 1.2 and 2.8 (Supardan and colleagues, 2019)."], "against_photoemission": "This very pair wasn't compared. In the check's HfO₂ on GaN, the barrier for holes is 0.31 eV above the median of 2 series of measurements (whose values span 1.3 eV). In the check's ZnO on GaN, the barrier for holes is 0.71 eV below one group's measured value. This design may miss by another amount.", "quench_ps": 13.8, "partly_crystallised": false, "strongest_bragg_peak_of_the_cations": 0.21, "barriers_ev": {"electrons": 0.706, "holes": 1.151}, "r2scan_gap_at_one_k_point_ev": 2.425, "largest_force_left_ev_angstrom": 0.048, "structure_from_learned_potential": {"lattice_angstrom": [[9.567, 5.524, 0.0], [-9.567, 5.524, 0.0], [0.0, 0.0, 46.507]], "sites_fractional": [["Ga", 0.0191, 0.5008, 0.6066], ["Ga", 0.1704, 0.8376, 0.6045], ["Ga", 0.003, 0.9976, 0.6034], ["Ga", 0.167, 0.3254, 0.6015], ["Ga", 0.3381, 0.6717, 0.6003], ["Ga", 0.3407, 0.1676, 0.6023], ["Ga", 0.4964, 0.5023, 0.6037], ["Ga", 0.6718, 0.8333, 0.6014], ["Ga", 0.5039, 0.0013, 0.6031], ["Ga", 0.6765, 0.336, 0.604], ["Ga", 0.838, 0.6623, 0.6048], ["Ga", 0.8365, 0.1664, 0.6025], ["N", 0.1705, 0.6719, 0.5896], ["N", 0.3374, 0.9995, 0.5892], ["N", 0.1716, 0.1621, 0.589], ["N", 0.3307, 0.499, 0.5886], ["N", 0.5063, 0.8373, 0.5883], ["N", 0.5084, 0.3391, 0.5903], ["N", 0.6693, 0.6629, 0.5901], ["N", 0.8378, 0.001, 0.5888], ["N", 0.6694, 0.1676, 0.5896], ["N", 0.8467, 0.4994, 0.5915], ["N", 0.0016, 0.8307, 0.59], ["N", 0.0035, 0.3324, 0.5893], ["Ga", 0.1659, 0.6671, 0.5477], ["Ga", 0.3334, 0.9991, 0.5475], ["Ga", 0.167, 0.1654, 0.5472], ["Ga", 0.3332, 0.4995, 0.5469], ["Ga", 0.5011, 0.8344, 0.5468], ["Ga", 0.5016, 0.3344, 0.548], ["Ga", 0.6672, 0.6656, 0.5478], ["Ga", 0.8343, 0.0005, 0.5472], ["Ga", 0.6668, 0.1668, 0.5476], ["Ga", 0.8358, 0.5001, 0.5487], ["Ga", 0.0002, 0.8327, 0.548], ["Ga", 0.0002, 0.3341, 0.5475], ["N", 0.0, 0.5, 0.5337], ["N", 0.1667, 0.8333, 0.5337], ["N", 0.0, 0.0, 0.5337], ["N", 0.1667, 0.3333, 0.5337], ["N", 0.3333, 0.6667, 0.5337], ["N", 0.3333, 0.1667, 0.5337], ["N", 0.5, 0.5, 0.5337], ["N", 0.6667, 0.8333, 0.5337], ["N", 0.5, 0.0, 0.5337], ["N", 0.6667, 0.3333, 0.5337], ["N", 0.8333, 0.6667, 0.5337], ["N", 0.8333, 0.1667, 0.5337], ["Ga", 0.0, 0.5, 0.4916], ["Ga", 0.1667, 0.8333, 0.4916], ["Ga", 0.0, 0.0, 0.4916], ["Ga", 0.1667, 0.3333, 0.4916], ["Ga", 0.3333, 0.6667, 0.4916], ["Ga", 0.3333, 0.1667, 0.4916], ["Ga", 0.5, 0.5, 0.4916], ["Ga", 0.6667, 0.8333, 0.4916], ["Ga", 0.5, 0.0, 0.4916], ["Ga", 0.6667, 0.3333, 0.4916], ["Ga", 0.8333, 0.6667, 0.4916], ["Ga", 0.8333, 0.1667, 0.4916], ["N", 0.1667, 0.6667, 0.4778], ["N", 0.3333, 1.0, 0.4778], ["N", 0.1667, 0.1667, 0.4778], ["N", 0.3333, 0.5, 0.4778], ["N", 0.5, 0.8333, 0.4778], ["N", 0.5, 0.3333, 0.4778], ["N", 0.6667, 0.6667, 0.4778], ["N", 0.8333, 1.0, 0.4778], ["N", 0.6667, 0.1667, 0.4778], ["N", 0.8333, 0.5, 0.4778], ["N", 0.0, 0.8333, 0.4778], ["N", 1.0, 0.3333, 0.4778], ["Ga", 0.1667, 0.6667, 0.4358], ["Ga", 0.3333, 1.0, 0.4358], ["Ga", 0.1667, 0.1667, 0.4358], ["Ga", 0.3333, 0.5, 0.4358], ["Ga", 0.5, 0.8333, 0.4358], ["Ga", 0.5, 0.3333, 0.4358], ["Ga", 0.6667, 0.6667, 0.4358], ["Ga", 0.8333, 1.0, 0.4358], ["Ga", 0.6667, 0.1667, 0.4358], ["Ga", 0.8333, 0.5, 0.4358], ["Ga", 0.0, 0.8333, 0.4358], ["Ga", 1.0, 0.3333, 0.4358], ["N", 0.0, 0.5, 0.422], ["N", 0.1667, 0.8333, 0.422], ["N", 0.0, 0.0, 0.422], ["N", 0.1667, 0.3333, 0.422], ["N", 0.3333, 0.6667, 0.422], ["N", 0.3333, 0.1667, 0.422], ["N", 0.5, 0.5, 0.422], ["N", 0.6667, 0.8333, 0.422], ["N", 0.5, 0.0, 0.422], ["N", 0.6667, 0.3333, 0.422], ["N", 0.8333, 0.6667, 0.422], ["N", 0.8333, 0.1667, 0.422], ["Ga", 0.0, 0.5, 0.3799], ["Ga", 0.1667, 0.8333, 0.3799], ["Ga", 0.0, 0.0, 0.3799], ["Ga", 0.1667, 0.3333, 0.3799], ["Ga", 0.3333, 0.6667, 0.3799], ["Ga", 0.3333, 0.1667, 0.3799], ["Ga", 0.5, 0.5, 0.3799], ["Ga", 0.6667, 0.8333, 0.3799], ["Ga", 0.5, 0.0, 0.3799], ["Ga", 0.6667, 0.3333, 0.3799], ["Ga", 0.8333, 0.6667, 0.3799], ["Ga", 0.8333, 0.1667, 0.3799], ["N", 0.1667, 0.6667, 0.3662], ["N", 0.3333, 1.0, 0.3662], ["N", 0.1667, 0.1667, 0.3662], ["N", 0.3333, 0.5, 0.3662], ["N", 0.5, 0.8333, 0.3662], ["N", 0.5, 0.3333, 0.3662], ["N", 0.6667, 0.6667, 0.3662], ["N", 0.8333, 1.0, 0.3662], ["N", 0.6667, 0.1667, 0.3662], ["N", 0.8333, 0.5, 0.3662], ["N", 0.0, 0.8333, 0.3662], ["N", 1.0, 0.3333, 0.3662], ["H", 0.3333, 1.0, 0.3442], ["H", 0.1667, 0.1667, 0.3442], ["H", 0.3333, 0.5, 0.3442], ["H", 0.5, 0.8333, 0.3442], ["H", 0.6667, 0.6667, 0.3442], ["H", 0.6667, 0.1667, 0.3442], ["H", 0.8333, 0.5, 0.3442], ["H", 0.0, 0.8333, 0.3442], ["H", 1.0, 0.3333, 0.3442], ["Ga", 0.9955, 0.5013, 0.9977], ["Ga", 0.1668, 0.8339, 0.0007], ["Ga", 0.9968, 0.0007, 0.0003], ["Ga", 0.1639, 0.3324, 0.9993], ["Ga", 0.3253, 0.6625, 0.9996], ["Ga", 0.3309, 0.1646, 0.0005], ["Ga", 0.5, 0.5009, 0.0007], ["Ga", 0.6622, 0.8309, 0.9993], ["Ga", 0.4983, 0.9995, 0.0023], ["Ga", 0.6621, 0.3306, 0.0011], ["Ga", 0.829, 0.6674, 0.0004], ["Ga", 0.8314, 0.1664, 0.9999], ["N", 0.161, 0.664, 0.0138], ["N", 0.3328, 0.0003, 0.0149], ["N", 0.1636, 0.1665, 0.0138], ["N", 0.3302, 0.4983, 0.0133], ["N", 0.4951, 0.8292, 0.0136], ["N", 0.4976, 0.3331, 0.0143], ["N", 0.6646, 0.6679, 0.0143], ["N", 0.8279, 0.9982, 0.0133], ["N", 0.6664, 0.1658, 0.0145], ["N", 0.83, 0.5006, 0.0132], ["N", 0.9967, 0.8334, 0.0136], ["N", 0.9978, 0.3348, 0.0126], ["Ga", 0.1658, 0.6659, 0.0556], ["Ga", 0.3331, 0.0, 0.0563], ["Ga", 0.1665, 0.1668, 0.0557], ["Ga", 0.3328, 0.4997, 0.0555], ["Ga", 0.4994, 0.8322, 0.0557], ["Ga", 0.4998, 0.3331, 0.0559], ["Ga", 0.6666, 0.667, 0.056], ["Ga", 0.8324, 0.9996, 0.0555], ["Ga", 0.6672, 0.1667, 0.0562], ["Ga", 0.8337, 0.5004, 0.0554], ["Ga", 0.9996, 0.8334, 0.0556], ["Ga", 0.0001, 0.334, 0.0551], ["N", 0.0, 0.5, 0.0696], ["N", 0.1667, 0.8333, 0.0696], ["N", 0.0, 0.0, 0.0696], ["N", 0.1667, 0.3333, 0.0696], ["N", 0.3333, 0.6667, 0.0696], ["N", 0.3333, 0.1667, 0.0696], ["N", 0.5, 0.5, 0.0696], ["N", 0.6667, 0.8333, 0.0696], ["N", 0.5, 0.0, 0.0696], ["N", 0.6667, 0.3333, 0.0696], ["N", 0.8333, 0.6667, 0.0696], ["N", 0.8333, 0.1667, 0.0696], ["Ga", 0.0, 0.5, 0.1117], ["Ga", 0.1667, 0.8333, 0.1117], ["Ga", 0.0, 0.0, 0.1117], ["Ga", 0.1667, 0.3333, 0.1117], ["Ga", 0.3333, 0.6667, 0.1117], ["Ga", 0.3333, 0.1667, 0.1117], ["Ga", 0.5, 0.5, 0.1117], ["Ga", 0.6667, 0.8333, 0.1117], ["Ga", 0.5, 0.0, 0.1117], ["Ga", 0.6667, 0.3333, 0.1117], ["Ga", 0.8333, 0.6667, 0.1117], ["Ga", 0.8333, 0.1667, 0.1117], ["N", 0.1667, 0.6667, 0.1255], ["N", 0.3333, 1.0, 0.1255], ["N", 0.1667, 0.1667, 0.1255], ["N", 0.3333, 0.5, 0.1255], ["N", 0.5, 0.8333, 0.1255], ["N", 0.5, 0.3333, 0.1255], ["N", 0.6667, 0.6667, 0.1255], ["N", 0.8333, 1.0, 0.1255], ["N", 0.6667, 0.1667, 0.1255], ["N", 0.8333, 0.5, 0.1255], ["N", 0.0, 0.8333, 0.1255], ["N", 1.0, 0.3333, 0.1255], ["Ga", 0.1667, 0.6667, 0.1675], ["Ga", 0.3333, 1.0, 0.1675], ["Ga", 0.1667, 0.1667, 0.1675], ["Ga", 0.3333, 0.5, 0.1675], ["Ga", 0.5, 0.8333, 0.1675], ["Ga", 0.5, 0.3333, 0.1675], ["Ga", 0.6667, 0.6667, 0.1675], ["Ga", 0.8333, 1.0, 0.1675], ["Ga", 0.6667, 0.1667, 0.1675], ["Ga", 0.8333, 0.5, 0.1675], ["Ga", 0.0, 0.8333, 0.1675], ["Ga", 1.0, 0.3333, 0.1675], ["N", 0.0, 0.5, 0.1813], ["N", 0.1667, 0.8333, 0.1813], ["N", 0.0, 0.0, 0.1813], ["N", 0.1667, 0.3333, 0.1813], ["N", 0.3333, 0.6667, 0.1813], ["N", 0.3333, 0.1667, 0.1813], ["N", 0.5, 0.5, 0.1813], ["N", 0.6667, 0.8333, 0.1813], ["N", 0.5, 0.0, 0.1813], ["N", 0.6667, 0.3333, 0.1813], ["N", 0.8333, 0.6667, 0.1813], ["N", 0.8333, 0.1667, 0.1813], ["Ga", 0.0, 0.5, 0.2234], ["Ga", 0.1667, 0.8333, 0.2234], ["Ga", 0.0, 0.0, 0.2234], ["Ga", 0.1667, 0.3333, 0.2234], ["Ga", 0.3333, 0.6667, 0.2234], ["Ga", 0.3333, 0.1667, 0.2234], ["Ga", 0.5, 0.5, 0.2234], ["Ga", 0.6667, 0.8333, 0.2234], ["Ga", 0.5, 0.0, 0.2234], ["Ga", 0.6667, 0.3333, 0.2234], ["Ga", 0.8333, 0.6667, 0.2234], ["Ga", 0.8333, 0.1667, 0.2234], ["N", 0.1667, 0.6667, 0.2371], ["N", 0.3333, 1.0, 0.2371], ["N", 0.1667, 0.1667, 0.2371], ["N", 0.3333, 0.5, 0.2371], ["N", 0.5, 0.8333, 0.2371], ["N", 0.5, 0.3333, 0.2371], ["N", 0.6667, 0.6667, 0.2371], ["N", 0.8333, 1.0, 0.2371], ["N", 0.6667, 0.1667, 0.2371], ["N", 0.8333, 0.5, 0.2371], ["N", 0.0, 0.8333, 0.2371], ["N", 1.0, 0.3333, 0.2371], ["H", 0.3333, 1.0, 0.2591], ["H", 0.1667, 0.1667, 0.2591], ["H", 0.3333, 0.5, 0.2591], ["H", 0.5, 0.8333, 0.2591], ["H", 0.6667, 0.6667, 0.2591], ["H", 0.6667, 0.1667, 0.2591], ["H", 0.8333, 0.5, 0.2591], ["H", 0.0, 0.8333, 0.2591], ["H", 1.0, 0.3333, 0.2591], ["O", 0.7409, 0.2699, 0.7902], ["O", 0.7709, 0.8105, 0.6967], ["O", 0.3878, 0.3769, 0.9066], ["Zn", 0.2178, 0.7742, 0.7729], ["Zn", 0.1385, 0.5202, 0.9353], ["Hf", 0.9576, 0.9408, 0.8852], ["Hf", 0.5131, 0.3166, 0.8876], ["O", 0.1715, 0.855, 0.962], ["O", 0.6346, 0.804, 0.9593], ["O", 0.096, 0.6282, 0.8017], ["Zn", 0.1681, 0.2167, 0.7089], ["Hf", 0.2087, 0.2964, 0.8814], ["O", 0.9391, 0.0129, 0.7555], ["Hf", 0.4055, 0.3178, 0.7701], ["O", 0.527, 0.1703, 0.8536], ["O", 0.5142, 0.9999, 0.644], ["O", 0.9673, 0.1187, 0.7003], ["Zn", 0.007, 0.4079, 0.7097], ["Hf", 0.3081, 0.078, 0.8319], ["O", 0.4682, 0.2456, 0.8059], ["O", 0.9586, 0.3237, 0.7511], ["O", 0.0376, 0.1932, 0.8544], ["O", 0.6781, 0.4886, 0.9137], ["O", 0.4923, 0.6757, 0.9133], ["O", 0.4432, 0.4761, 0.6427], ["Zn", 0.4829, 0.2814, 0.7105], ["O", 0.8699, 0.0577, 0.9002], ["O", 0.6966, 0.0662, 0.8547], ["O", 0.0885, 0.9387, 0.8499], ["O", 0.2149, 0.1967, 0.7514], ["O", 0.9899, 0.9911, 0.6425], ["O", 0.792, 0.2824, 0.9034], ["Hf", 0.7972, 0.9738, 0.7211], ["O", 0.7875, 0.7593, 0.8989], ["Hf", 0.0854, 0.9681, 0.7701], ["Hf", 0.6927, 0.1725, 0.6698], ["O", 0.9836, 0.0008, 0.9604], ["O", 0.1753, 0.119, 0.804], ["Zn", 0.9596, 0.6581, 0.729], ["Zn", 0.0486, 0.2231, 0.7646], ["O", 0.3079, 0.9187, 0.8585], ["O", 0.1116, 0.8303, 0.7463], ["Hf", 0.4741, 0.8179, 0.9379], ["Zn", 0.3566, 0.631, 0.8815], ["O", 0.0644, 0.3286, 0.9046], ["Hf", 0.2706, 0.4889, 0.6602], ["O", 0.5054, 0.1584, 0.9104], ["O", 0.6124, 0.9881, 0.9132], ["O", 0.1619, 0.3251, 0.9587], ["Hf", 0.1662, 0.7814, 0.8878], ["Zn", 0.5719, 0.9159, 0.7662], ["Hf", 0.9968, 0.1585, 0.9351], ["O", 0.4828, 0.812, 0.8641], ["O", 0.1902, 0.8601, 0.6444], ["O", 0.9849, 0.5068, 0.9577], ["O", 0.1581, 0.3045, 0.6412], ["Zn", 0.0115, 0.0482, 0.8276], ["O", 0.8377, 0.9029, 0.8462], ["O", 0.5067, 0.0002, 0.9622], ["O", 0.6668, 0.8265, 0.6409], ["Zn", 0.987, 0.1495, 0.6587], ["Zn", 0.8132, 0.4935, 0.9435], ["O", 0.8012, 0.3009, 0.7023], ["O", 0.285, 0.1425, 0.6964], ["Hf", 0.6174, 0.6234, 0.7155], ["O", 0.8802, 0.4898, 0.7569], ["O", 0.3349, 0.8297, 0.6882], ["O", 0.6495, 0.4461, 0.8577], ["Zn", 0.7997, 0.6001, 0.8799], ["O", 0.5832, 0.8312, 0.8013], ["Hf", 0.6512, 0.8813, 0.8404], ["Zn", 0.3336, 0.0118, 0.9435], ["Zn", 0.837, 0.8239, 0.6579], ["Hf", 0.6766, 0.1699, 0.9364], ["O", 0.8228, 0.5372, 0.8117], ["O", 0.6106, 0.7768, 0.7422], ["O", 0.5197, 0.1431, 0.6906], ["O", 0.0841, 0.3458, 0.7987], ["O", 0.99, 0.5818, 0.6944], ["O", 0.6205, 0.4649, 0.6901], ["Zn", 0.1405, 0.6906, 0.6661], ["Zn", 0.8012, 0.6051, 0.7761], ["O", 0.3484, 0.8839, 0.9128], ["Zn", 0.3771, 0.7386, 0.7191], ["O", 0.3245, 0.219, 0.8618], ["O", 0.378, 0.1683, 0.641], ["O", 0.866, 0.3436, 0.8395], ["O", 0.8376, 0.1764, 0.6422], ["Hf", 0.8842, 0.2294, 0.8731], ["O", 0.6683, 0.9919, 0.6896], ["O", 0.9838, 0.6636, 0.8629], ["O", 0.3363, 0.1694, 0.9613], ["O", 0.5506, 0.2731, 0.7488], ["O", 0.2119, 0.908, 0.8016], ["O", 0.6759, 0.3175, 0.9619], ["O", 0.821, 0.6739, 0.9594], ["O", 0.8408, 0.6596, 0.6444], ["Hf", 0.6427, 0.6492, 0.9324], ["O", 0.6995, 0.0712, 0.7454], ["O", 0.3635, 0.6835, 0.6398], ["O", 0.2935, 0.4732, 0.8571], ["O", 0.0969, 0.5181, 0.6442], ["O", 0.3697, 0.755, 0.7593], ["O", 0.8349, 0.1626, 0.959], ["O", 0.4059, 0.4778, 0.7924], ["Hf", 0.5019, 0.0043, 0.8798], ["O", 0.5099, 0.5031, 0.9612], ["Zn", 0.2535, 0.4308, 0.8184], ["Hf", 0.675, 0.3302, 0.8265], ["Hf", 0.3341, 0.0221, 0.6712], ["Zn", 0.4811, 0.6553, 0.7745], ["O", 0.78, 0.6507, 0.739], ["Hf", 0.0219, 0.7417, 0.8226], ["Zn", 0.8095, 0.5135, 0.6719], ["O", 0.1872, 0.6195, 0.8984], ["O", 0.6865, 0.3359, 0.6449], ["Zn", 0.0033, 0.8409, 0.948], ["O", 0.4682, 0.4598, 0.7383], ["O", 0.4541, 0.6546, 0.6916], ["O", 0.0545, 0.8473, 0.9081], ["O", 0.3107, 0.6634, 0.9597], ["Hf", 0.9538, 0.4221, 0.7932], ["Hf", 0.5208, 0.83, 0.6649], ["O", 0.9352, 0.8126, 0.7944], ["Zn", 0.5145, 0.357, 0.6553], ["Hf", 0.7368, 0.2719, 0.7458], ["O", 0.177, 0.4073, 0.6982], ["O", 0.1196, 0.1153, 0.9074], ["Zn", 0.3441, 0.3345, 0.9469]]}, "structure_after_r2scan": {"lattice_angstrom": [[9.567, 5.524, 0.0], [-9.567, 5.524, 0.0], [0.0, 0.0, 46.507]], "sites_fractional": [["Ga", 0.0177, 0.5022, 0.6063], ["Ga", 0.1692, 0.8388, 0.6042], ["Ga", 0.0016, 0.9988, 0.6035], ["Ga", 0.1661, 0.3268, 0.6016], ["Ga", 0.3372, 0.6736, 0.6004], ["Ga", 0.3397, 0.1687, 0.6025], ["Ga", 0.4949, 0.5038, 0.6037], ["Ga", 0.6703, 0.8347, 0.6014], ["Ga", 0.5024, 0.0024, 0.6031], ["Ga", 0.6746, 0.3375, 0.6042], ["Ga", 0.836, 0.663, 0.605], ["Ga", 0.8351, 0.168, 0.6025], ["N", 0.1697, 0.6732, 0.5895], ["N", 0.3366, 0.001, 0.5892], ["N", 0.1708, 0.1634, 0.5891], ["N", 0.3295, 0.5006, 0.5886], ["N", 0.5054, 0.839, 0.5883], ["N", 0.5071, 0.3404, 0.5904], ["N", 0.6681, 0.6643, 0.5901], ["N", 0.8366, 0.0026, 0.5889], ["N", 0.6679, 0.1693, 0.5897], ["N", 0.8452, 0.5005, 0.5916], ["N", 0.9999, 0.8315, 0.59], ["N", 0.0026, 0.3336, 0.5893], ["Ga", 0.1659, 0.6674, 0.5477], ["Ga", 0.3334, 0.9995, 0.5475], ["Ga", 0.167, 0.1657, 0.5473], ["Ga", 0.3329, 0.4998, 0.547], ["Ga", 0.501, 0.8347, 0.5468], ["Ga", 0.5015, 0.3347, 0.548], ["Ga", 0.6671, 0.6658, 0.5479], ["Ga", 0.8341, 0.0007, 0.5473], ["Ga", 0.6666, 0.1671, 0.5477], ["Ga", 0.8357, 0.5004, 0.5487], ["Ga", 0.9999, 0.8329, 0.5481], ["Ga", 0.0002, 0.3342, 0.5476], ["N", 0.0, 0.5, 0.5337], ["N", 0.1667, 0.8333, 0.5337], ["N", 0.0, 0.0, 0.5337], ["N", 0.1667, 0.3333, 0.5337], ["N", 0.3333, 0.6667, 0.5337], ["N", 0.3333, 0.1667, 0.5337], ["N", 0.5, 0.5, 0.5337], ["N", 0.6667, 0.8333, 0.5337], ["N", 0.5, 0.0, 0.5337], ["N", 0.6667, 0.3333, 0.5337], ["N", 0.8333, 0.6667, 0.5337], ["N", 0.8333, 0.1667, 0.5337], ["Ga", 0.0, 0.5, 0.4916], ["Ga", 0.1667, 0.8333, 0.4916], ["Ga", 0.0, 0.0, 0.4916], ["Ga", 0.1667, 0.3333, 0.4916], ["Ga", 0.3333, 0.6667, 0.4916], ["Ga", 0.3333, 0.1667, 0.4916], ["Ga", 0.5, 0.5, 0.4916], ["Ga", 0.6667, 0.8333, 0.4916], ["Ga", 0.5, 0.0, 0.4916], ["Ga", 0.6667, 0.3333, 0.4916], ["Ga", 0.8333, 0.6667, 0.4916], ["Ga", 0.8333, 0.1667, 0.4916], ["N", 0.1667, 0.6667, 0.4778], ["N", 0.3333, 1.0, 0.4778], ["N", 0.1667, 0.1667, 0.4778], ["N", 0.3333, 0.5, 0.4778], ["N", 0.5, 0.8333, 0.4778], ["N", 0.5, 0.3333, 0.4778], ["N", 0.6667, 0.6667, 0.4778], ["N", 0.8333, 1.0, 0.4778], ["N", 0.6667, 0.1667, 0.4778], ["N", 0.8333, 0.5, 0.4778], ["N", 0.0, 0.8333, 0.4778], ["N", 1.0, 0.3333, 0.4778], ["Ga", 0.1667, 0.6667, 0.4358], ["Ga", 0.3333, 1.0, 0.4358], ["Ga", 0.1667, 0.1667, 0.4358], ["Ga", 0.3333, 0.5, 0.4358], ["Ga", 0.5, 0.8333, 0.4358], ["Ga", 0.5, 0.3333, 0.4358], ["Ga", 0.6667, 0.6667, 0.4358], ["Ga", 0.8333, 1.0, 0.4358], ["Ga", 0.6667, 0.1667, 0.4358], ["Ga", 0.8333, 0.5, 0.4358], ["Ga", 0.0, 0.8333, 0.4358], ["Ga", 1.0, 0.3333, 0.4358], ["N", 0.0, 0.5, 0.422], ["N", 0.1667, 0.8333, 0.422], ["N", 0.0, 0.0, 0.422], ["N", 0.1667, 0.3333, 0.422], ["N", 0.3333, 0.6667, 0.422], ["N", 0.3333, 0.1667, 0.422], ["N", 0.5, 0.5, 0.422], ["N", 0.6667, 0.8333, 0.422], ["N", 0.5, 0.0, 0.422], ["N", 0.6667, 0.3333, 0.422], ["N", 0.8333, 0.6667, 0.422], ["N", 0.8333, 0.1667, 0.422], ["Ga", 0.0, 0.5, 0.3799], ["Ga", 0.1667, 0.8333, 0.3799], ["Ga", 0.0, 0.0, 0.3799], ["Ga", 0.1667, 0.3333, 0.3799], ["Ga", 0.3333, 0.6667, 0.3799], ["Ga", 0.3333, 0.1667, 0.3799], ["Ga", 0.5, 0.5, 0.3799], ["Ga", 0.6667, 0.8333, 0.3799], ["Ga", 0.5, 0.0, 0.3799], ["Ga", 0.6667, 0.3333, 0.3799], ["Ga", 0.8333, 0.6667, 0.3799], ["Ga", 0.8333, 0.1667, 0.3799], ["N", 0.1667, 0.6667, 0.3662], ["N", 0.3333, 1.0, 0.3662], ["N", 0.1667, 0.1667, 0.3662], ["N", 0.3333, 0.5, 0.3662], ["N", 0.5, 0.8333, 0.3662], ["N", 0.5, 0.3333, 0.3662], ["N", 0.6667, 0.6667, 0.3662], ["N", 0.8333, 1.0, 0.3662], ["N", 0.6667, 0.1667, 0.3662], ["N", 0.8333, 0.5, 0.3662], ["N", 0.0, 0.8333, 0.3662], ["N", 1.0, 0.3333, 0.3662], ["H", 0.3333, 1.0, 0.3442], ["H", 0.1667, 0.1667, 0.3442], ["H", 0.3333, 0.5, 0.3442], ["H", 0.5, 0.8333, 0.3442], ["H", 0.6667, 0.6667, 0.3442], ["H", 0.6667, 0.1667, 0.3442], ["H", 0.8333, 0.5, 0.3442], ["H", 0.0, 0.8333, 0.3442], ["H", 1.0, 0.3333, 0.3442], ["Ga", 0.9955, 0.5005, 0.9977], ["Ga", 0.1672, 0.8335, 0.0005], ["Ga", 0.9968, 0.9998, 0.0005], ["Ga", 0.1636, 0.3314, 0.9994], ["Ga", 0.325, 0.6614, 0.9994], ["Ga", 0.3309, 0.1638, 0.0006], ["Ga", 0.5, 0.5, 0.0008], ["Ga", 0.6622, 0.8301, 0.9993], ["Ga", 0.4982, 0.9984, 0.0023], ["Ga", 0.6622, 0.3298, 0.0011], ["Ga", 0.8291, 0.6669, 0.0003], ["Ga", 0.8313, 0.1658, 0.9998], ["N", 0.1611, 0.6634, 0.0137], ["N", 0.3331, 0.9997, 0.0149], ["N", 0.1636, 0.1658, 0.0139], ["N", 0.3302, 0.4975, 0.0132], ["N", 0.4951, 0.8282, 0.0136], ["N", 0.4978, 0.3323, 0.0143], ["N", 0.6648, 0.6673, 0.0142], ["N", 0.828, 0.9977, 0.0134], ["N", 0.6665, 0.1651, 0.0145], ["N", 0.8302, 0.5001, 0.0132], ["N", 0.9971, 0.8326, 0.0136], ["N", 0.9977, 0.3341, 0.0126], ["Ga", 0.1657, 0.6659, 0.0555], ["Ga", 0.3332, 0.0001, 0.0563], ["Ga", 0.1664, 0.1669, 0.0557], ["Ga", 0.3327, 0.4997, 0.0554], ["Ga", 0.4993, 0.8321, 0.0556], ["Ga", 0.4998, 0.3332, 0.056], ["Ga", 0.6667, 0.667, 0.0559], ["Ga", 0.8323, 0.9996, 0.0555], ["Ga", 0.6671, 0.1666, 0.0562], ["Ga", 0.8337, 0.5004, 0.0554], ["Ga", 0.9997, 0.8333, 0.0556], ["Ga", 1.0, 0.334, 0.0551], ["N", 0.0, 0.5, 0.0696], ["N", 0.1667, 0.8333, 0.0696], ["N", 0.0, 0.0, 0.0696], ["N", 0.1667, 0.3333, 0.0696], ["N", 0.3333, 0.6667, 0.0696], ["N", 0.3333, 0.1667, 0.0696], ["N", 0.5, 0.5, 0.0696], ["N", 0.6667, 0.8333, 0.0696], ["N", 0.5, 0.0, 0.0696], ["N", 0.6667, 0.3333, 0.0696], ["N", 0.8333, 0.6667, 0.0696], ["N", 0.8333, 0.1667, 0.0696], ["Ga", 0.0, 0.5, 0.1117], ["Ga", 0.1667, 0.8333, 0.1117], ["Ga", 0.0, 0.0, 0.1117], ["Ga", 0.1667, 0.3333, 0.1117], ["Ga", 0.3333, 0.6667, 0.1117], ["Ga", 0.3333, 0.1667, 0.1117], ["Ga", 0.5, 0.5, 0.1117], ["Ga", 0.6667, 0.8333, 0.1117], ["Ga", 0.5, 0.0, 0.1117], ["Ga", 0.6667, 0.3333, 0.1117], ["Ga", 0.8333, 0.6667, 0.1117], ["Ga", 0.8333, 0.1667, 0.1117], ["N", 0.1667, 0.6667, 0.1255], ["N", 0.3333, 1.0, 0.1255], ["N", 0.1667, 0.1667, 0.1255], ["N", 0.3333, 0.5, 0.1255], ["N", 0.5, 0.8333, 0.1255], ["N", 0.5, 0.3333, 0.1255], ["N", 0.6667, 0.6667, 0.1255], ["N", 0.8333, 1.0, 0.1255], ["N", 0.6667, 0.1667, 0.1255], ["N", 0.8333, 0.5, 0.1255], ["N", 0.0, 0.8333, 0.1255], ["N", 1.0, 0.3333, 0.1255], ["Ga", 0.1667, 0.6667, 0.1675], ["Ga", 0.3333, 1.0, 0.1675], ["Ga", 0.1667, 0.1667, 0.1675], ["Ga", 0.3333, 0.5, 0.1675], ["Ga", 0.5, 0.8333, 0.1675], ["Ga", 0.5, 0.3333, 0.1675], ["Ga", 0.6667, 0.6667, 0.1675], ["Ga", 0.8333, 1.0, 0.1675], ["Ga", 0.6667, 0.1667, 0.1675], ["Ga", 0.8333, 0.5, 0.1675], ["Ga", 0.0, 0.8333, 0.1675], ["Ga", 1.0, 0.3333, 0.1675], ["N", 0.0, 0.5, 0.1813], ["N", 0.1667, 0.8333, 0.1813], ["N", 0.0, 0.0, 0.1813], ["N", 0.1667, 0.3333, 0.1813], ["N", 0.3333, 0.6667, 0.1813], ["N", 0.3333, 0.1667, 0.1813], ["N", 0.5, 0.5, 0.1813], ["N", 0.6667, 0.8333, 0.1813], ["N", 0.5, 0.0, 0.1813], ["N", 0.6667, 0.3333, 0.1813], ["N", 0.8333, 0.6667, 0.1813], ["N", 0.8333, 0.1667, 0.1813], ["Ga", 0.0, 0.5, 0.2234], ["Ga", 0.1667, 0.8333, 0.2234], ["Ga", 0.0, 0.0, 0.2234], ["Ga", 0.1667, 0.3333, 0.2234], ["Ga", 0.3333, 0.6667, 0.2234], ["Ga", 0.3333, 0.1667, 0.2234], ["Ga", 0.5, 0.5, 0.2234], ["Ga", 0.6667, 0.8333, 0.2234], ["Ga", 0.5, 0.0, 0.2234], ["Ga", 0.6667, 0.3333, 0.2234], ["Ga", 0.8333, 0.6667, 0.2234], ["Ga", 0.8333, 0.1667, 0.2234], ["N", 0.1667, 0.6667, 0.2371], ["N", 0.3333, 1.0, 0.2371], ["N", 0.1667, 0.1667, 0.2371], ["N", 0.3333, 0.5, 0.2371], ["N", 0.5, 0.8333, 0.2371], ["N", 0.5, 0.3333, 0.2371], ["N", 0.6667, 0.6667, 0.2371], ["N", 0.8333, 1.0, 0.2371], ["N", 0.6667, 0.1667, 0.2371], ["N", 0.8333, 0.5, 0.2371], ["N", 0.0, 0.8333, 0.2371], ["N", 1.0, 0.3333, 0.2371], ["H", 0.3333, 1.0, 0.2591], ["H", 0.1667, 0.1667, 0.2591], ["H", 0.3333, 0.5, 0.2591], ["H", 0.5, 0.8333, 0.2591], ["H", 0.6667, 0.6667, 0.2591], ["H", 0.6667, 0.1667, 0.2591], ["H", 0.8333, 0.5, 0.2591], ["H", 0.0, 0.8333, 0.2591], ["H", 1.0, 0.3333, 0.2591], ["O", 0.7362, 0.2756, 0.7897], ["O", 0.7741, 0.82, 0.6964], ["O", 0.3855, 0.374, 0.9069], ["Zn", 0.2214, 0.7777, 0.7737], ["Zn", 0.1337, 0.51, 0.935], ["Hf", 0.9537, 0.9378, 0.8849], ["Hf", 0.5112, 0.3147, 0.8878], ["O", 0.173, 0.8546, 0.9619], ["O", 0.6337, 0.8022, 0.9593], ["O", 0.0932, 0.6294, 0.8019], ["Zn", 0.1653, 0.2215, 0.7092], ["Hf", 0.2058, 0.2922, 0.8821], ["O", 0.9425, 0.0206, 0.7549], ["Hf", 0.4056, 0.3295, 0.7719], ["O", 0.528, 0.1715, 0.854], ["O", 0.5106, 0.0024, 0.644], ["O", 0.9667, 0.1319, 0.7003], ["Zn", 0.0035, 0.4082, 0.7097], ["Hf", 0.3066, 0.0784, 0.832], ["O", 0.4653, 0.2455, 0.8059], ["O", 0.9559, 0.3289, 0.7509], ["O", 0.0341, 0.1886, 0.8548], ["O", 0.6757, 0.485, 0.9139], ["O", 0.4918, 0.6739, 0.9133], ["O", 0.4408, 0.4805, 0.6425], ["Zn", 0.4749, 0.2738, 0.7104], ["O", 0.8667, 0.0543, 0.9004], ["O", 0.6943, 0.0614, 0.8542], ["O", 0.0864, 0.9398, 0.8495], ["O", 0.2212, 0.2148, 0.7511], ["O", 0.9868, 0.994, 0.6425], ["O", 0.7859, 0.2763, 0.9029], ["Hf", 0.7944, 0.9813, 0.7213], ["O", 0.7851, 0.7564, 0.899], ["Hf", 0.0848, 0.9711, 0.7699], ["Hf", 0.6898, 0.176, 0.6697], ["O", 0.9823, 0.9986, 0.9606], ["O", 0.1734, 0.119, 0.8036], ["Zn", 0.9637, 0.665, 0.729], ["Zn", 0.0463, 0.227, 0.7645], ["O", 0.3058, 0.919, 0.8586], ["O", 0.1161, 0.836, 0.7465], ["Hf", 0.4716, 0.8146, 0.9378], ["Zn", 0.3537, 0.6294, 0.882], ["O", 0.0606, 0.3252, 0.9053], ["Hf", 0.2672, 0.4932, 0.6601], ["O", 0.5003, 0.1548, 0.9107], ["O", 0.6096, 0.9853, 0.9129], ["O", 0.159, 0.3222, 0.9588], ["Hf", 0.1651, 0.7794, 0.8879], ["Zn", 0.5746, 0.9155, 0.7661], ["Hf", 0.993, 0.1543, 0.9353], ["O", 0.4793, 0.8093, 0.8639], ["O", 0.1869, 0.8617, 0.644], ["O", 0.9828, 0.5024, 0.9578], ["O", 0.1567, 0.3082, 0.6414], ["Zn", 0.0072, 0.046, 0.8271], ["O", 0.8332, 0.8976, 0.8462], ["O", 0.5064, 0.9972, 0.9623], ["O", 0.6639, 0.8293, 0.6408], ["Zn", 0.9844, 0.1527, 0.6588], ["Zn", 0.812, 0.4918, 0.9435], ["O", 0.7965, 0.3067, 0.702], ["O", 0.2789, 0.1423, 0.6966], ["Hf", 0.6222, 0.6361, 0.7161], ["O", 0.8774, 0.4943, 0.7567], ["O", 0.3294, 0.8306, 0.6878], ["O", 0.6444, 0.4475, 0.8576], ["Zn", 0.7972, 0.5988, 0.8796], ["O", 0.5775, 0.8245, 0.8009], ["Hf", 0.6467, 0.8757, 0.8399], ["Zn", 0.3331, 0.0116, 0.9428], ["Zn", 0.8345, 0.8254, 0.6577], ["Hf", 0.6731, 0.1663, 0.9364], ["O", 0.8203, 0.5412, 0.8116], ["O", 0.6239, 0.7981, 0.7409], ["O", 0.5147, 0.14, 0.691], ["O", 0.0708, 0.3389, 0.7993], ["O", 0.986, 0.5845, 0.6942], ["O", 0.6071, 0.4647, 0.6917], ["Zn", 0.135, 0.6922, 0.666], ["Zn", 0.7994, 0.6107, 0.7756], ["O", 0.3467, 0.8802, 0.9126], ["Zn", 0.3688, 0.7397, 0.7188], ["O", 0.3227, 0.2181, 0.8619], ["O", 0.375, 0.1707, 0.6413], ["O", 0.8592, 0.3411, 0.8396], ["O", 0.8342, 0.1796, 0.6421], ["Hf", 0.8802, 0.2262, 0.8726], ["O", 0.6668, 0.9974, 0.6892], ["O", 0.9822, 0.6645, 0.8626], ["O", 0.3356, 0.1675, 0.9615], ["O", 0.5483, 0.2889, 0.7485], ["O", 0.2108, 0.9088, 0.8018], ["O", 0.6751, 0.3149, 0.9619], ["O", 0.8202, 0.6727, 0.9594], ["O", 0.833, 0.6577, 0.6447], ["Hf", 0.6416, 0.6472, 0.9326], ["O", 0.695, 0.0786, 0.7455], ["O", 0.3624, 0.6873, 0.6397], ["O", 0.2819, 0.4687, 0.8587], ["O", 0.0948, 0.5209, 0.644], ["O", 0.3676, 0.751, 0.759], ["O", 0.8321, 0.1597, 0.959], ["O", 0.3949, 0.4729, 0.7971], ["Hf", 0.5008, 0.0022, 0.8794], ["O", 0.5092, 0.5008, 0.9613], ["Zn", 0.236, 0.4213, 0.8203], ["Hf", 0.6716, 0.3326, 0.8266], ["Hf", 0.3295, 0.0225, 0.6711], ["Zn", 0.4694, 0.6451, 0.7744], ["O", 0.7877, 0.6625, 0.7382], ["Hf", 0.0193, 0.7434, 0.8224], ["Zn", 0.8027, 0.5132, 0.6729], ["O", 0.1819, 0.6164, 0.8989], ["O", 0.6803, 0.3386, 0.6453], ["Zn", 0.0046, 0.8402, 0.9478], ["O", 0.4856, 0.5042, 0.7462], ["O", 0.4547, 0.6614, 0.692], ["O", 0.0527, 0.845, 0.9079], ["O", 0.3096, 0.6596, 0.9597], ["Hf", 0.9497, 0.4246, 0.7931], ["Hf", 0.5196, 0.8336, 0.6651], ["O", 0.9349, 0.8166, 0.7937], ["Zn", 0.5092, 0.3613, 0.6559], ["Hf", 0.7323, 0.2791, 0.7457], ["O", 0.1786, 0.4174, 0.6985], ["O", 0.1156, 0.1107, 0.9077], ["Zn", 0.3428, 0.3324, 0.9472]]}, "definitions": "The barrier for holes is the channel's valence edge less the insulator's, and that for electrons is the insulator's conduction edge less the channel's. By our own rule, the glass's valence edge passes over one filled level for every 20 anions, which in oxides usually puts it 0.2 to 0.7 eV under the highest, and with nitrogen can put it further. Its conduction edge passes over up to as many empty levels that are spread over fewer than ten atoms.", "run_times": ["r²SCAN and HSE06 on the channel's crystal (4 atoms): 11 s on 16 vCPUs (Intel Xeon).", "melt, quench and vibrations of the glass with PET-MAD, 6 runs (115 atoms): 2,592 to 3,859 s each on 4 vCPUs (AMD EPYC).", "r²SCAN relaxation of the glass in the DFT code, 6 runs (115 atoms): 152 to 586 s each on 16 vCPUs (AMD EPYC, Intel Xeon).", "levels of the glass in the DFT code, once with HSE06 and twice with dielectric-dependent PBE0, 6 runs (115 atoms): 566 to 1,072 s each on 16 vCPUs (AMD EPYC, Intel Xeon).", "melt and quench of the insulator on the channel with PET-MAD, 10 runs (297 atoms): 714 to 2,907 s each on 16 vCPUs (AMD EPYC, Intel Xeon).", "r²SCAN relaxation of the stack in the DFT code, 10 runs (387 atoms): 479 to 3,977 s each on 16 vCPUs (AMD EPYC, Intel Xeon)."]}